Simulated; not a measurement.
{"step": "AlH(CH3)2* → AlH(CH3)* + CH3*", "covered_by": "(Cp)*, 6 in the cell, or 3.0 a nm²", "abbreviations": {"Cp": "cyclopentadienyl, C5H5"}, "face": "Al₃Sc(111)", "about": "Part of a network of reactions for the thermal atomic layer deposition of Al3Sc on itself. The slab was cut from the crystal at rev-vdW-DF2's lattice (a = 4.094 Å), and is 7.3 Å thick, with its lowest 50% of atoms held and Al and Sc outermost. In rev-vdW-DF2 it had the lowest surface energy of 9 endings of 5 low-index faces that aren't polar, each in its smallest cell, at chemical potentials midway between those of the film's equilibria with its two neighbouring solids. In rev-vdW-DF2's tests of this slab with Cl, CO and an adatom, a finer k-mesh than the energies' moved an energy of adsorption by up to 0.03 eV (2.3%), a wider cell (where the site was the same) by 0.04 eV (2.8%), and more held layers by 0.11 eV (7.6%), where the percentages are of those energies' mean size.", "method": "Plane-wave PAW DFT in our DFT code. rev-vdW-DF2 made the structures and vibrations, from starts that learned potentials proposed, and r²SCAN+rVV10, optB88-vdW and RPBE are single points on those structures. optB88-vdW is close kin to rev-vdW-DF2, so their agreement shows little. RPBE has no dispersion, so it binds large fragments too weakly, to the slab and to each other. A star marks what is adsorbed. Energies are electronic, with no zero-point energy unless they say so. PET-MAD ran with D3 dispersion. The slab is Al84Sc28, with its lowest 56 atoms held, in a cell of 2.03 nm² by 25 Å, with a dipole correction. Its k-mesh is 2×2 shifted for structures and 2×2 shifted for energies, which are extrapolated from a Gaussian smearing of 0.2 eV. Each energy had a search for lower electronic states. rev-vdW-DF2's also tested for a magnet, and the other methods have spin only where it found one. In a bond or a structure the slab's atoms are marked (s) and the layer's (l), and z is from the slab's highest atom under the layer alone. Atoms count as bonded within 1.22 times the sum of their covalent radii plus 0.1 Å, and hollows of different stacking aren't told apart. Wavenumbers are with the slab held still, so by the reduced mass the stretch of a bond to one of its atoms is too low, by up to about half where that atom is much the lighter. The layer is held still too, so the stretch of a heavy atom's bond to one of its light atoms can be several times too low. The layer's copies are spectators, and whatever the equation names is added to them. Every structure has that same count, which stay whole on the slab but are arranged anew, and its energy is taken against the layer alone, as its own search arranged it, which needn't be the lowest way. What is added can squeeze the spectators into the rest of a small cell, which can cost more than on a wide face at this coverage. Only a metal atom that is added, bare or in a complex, may bond to spectators, and not if one of its ligands is their like. Any other bond to one counts as another species, and so as another step. Whether such a layer would form, or last at a process's temperature, isn't tested here. Each reactant and product is at its lowest found, in a cell of its own with the whole layer. But AlH(CH3)2* was sought by landing the free molecule, so a lower form may lie behind a barrier. A path may pass through such a form, and the values still count from the given one.", "the_layer_alone_in_rev-vdW-DF2": {"copies_by_their_bonds": {"C to 1 Sc (×5)": 6}, "it_rebuilds_the_face": "It moves atoms of the slab by up to about 1.3 Å."}, "search": "The learned potential PET-MAD began 18 scans and 40 guesses with the bonds half made, tried tops in 112 further arrangements of the spectators, and refined the lowest. DFT tried 3 of its lowest paths, and a lower one may exist. Moves between sites, of the spectators too, are taken to be faster than the step.", "known_errors": ["Against 15 barriers of small molecules on Ru, Rh, Ir and NiAl, derived from measurements (three are those of functionals that match molecular beams, one of them RPBE), the mean absolute error was 0.41 eV (46% of the mean size) in rev-vdW-DF2, 0.50 (55%) in r²SCAN+rVV10, 0.35 (39%) in optB88-vdW and 0.16 (18%) in RPBE. On average rev-vdW-DF2 put the 7 from the gas 0.56 eV (77%) too low, the 5 splittings on the surface 0.29 eV (31%) too low and the 3 recombinations 0.28 eV (22%) too high. In rev-vdW-DF2, 29 differences between them of over 0.2 eV (0.87 on average) were 58% off, and 86% had the right sign. So rev-vdW-DF2 missed our pass mark (0.2 eV and 25%, with differences under 50% off and 85% right in sign). RPBE met it. Trends between faces are barely tested. No measured case had a halogen, a precursor or a large ligand, or was on Mo or a silicide.", "In all 26 whole reactions that were checked against tabulated enthalpies (of metal halides, carbonyls and RuO₄), all four methods put the way from the gaseous precursor to the film too far uphill, by a mean 1.6 to 1.9 eV a molecule (47% to 57% of the mean size). Their spread doesn't show this error, and how it's shared among the steps is unknown.", "That check is of clean faces. Among spectators only two values were checked, water's binding among O on Ru and CO's barrier to burning among O on Rh (with 0.44 of a layer, against the measured 0.5), and the mean absolute error was 0.18 eV (20% of the mean size) in rev-vdW-DF2, 0.33 (37%) in r²SCAN+rVV10, 0.18 (21%) in optB88-vdW and 0.27 (30%) in RPBE. These are too few for a pass.", "A lower arrangement may exist. A fragment that is no step's reactant has seldom had such a start.", "Of 161 random states and tops on covered faces, a search twice as long from another seed found one lower by over 0.1 eV for 29 (18%), by 1.12 eV at most, and only a higher one for 25. It found one for 1 of the 2 that had none.", "In 14 random cases with no spin in the narrower cells, VASP's r²SCAN+rVV10 gave the saddles' heights over their two ends within 0.008 eV of this program's on average (1.0% of their mean size), and 0.04 eV at worst."], "outcome": "The top is a saddle that was converged on DFT's forces, with a negative curvature along its mode. DFT relaxations from its two sides gave the structures before and after it. Those could stop at 0.05 eV/Å, so either may be a shelf and no true minimum.", "top_above_the_reactants_eV": {"covered": {"rev-vdW-DF2": 0.69, "r²SCAN+rVV10": 0.71, "optB88-vdW": 0.78, "RPBE": 0.98, "range": "0.29 eV, 37% of their mean size (0.09 eV without RPBE)"}, "clean": {"rev-vdW-DF2": 0.45, "r²SCAN+rVV10": 0.53, "optB88-vdW": 0.42, "RPBE": 0.44}}, "top_above_the_free_molecule_eV": {"covered": {"rev-vdW-DF2": -0.59, "r²SCAN+rVV10": -0.67, "optB88-vdW": -0.64, "RPBE": 0.68, "range": "1.35 eV, 209% of their mean size (0.08 eV without RPBE)", "signs": "differ, but only by RPBE's"}, "clean": {"rev-vdW-DF2": -1.17, "r²SCAN+rVV10": -1.28, "optB88-vdW": -1.17, "RPBE": -0.45}}, "top_above_the_products_eV": {"covered": {"rev-vdW-DF2": 0.94, "r²SCAN+rVV10": 1.0, "optB88-vdW": 0.95, "RPBE": 1.04, "range": "0.10 eV, 10% of their mean size (0.06 eV without RPBE)"}, "clean": {"rev-vdW-DF2": 0.65, "r²SCAN+rVV10": 0.71, "optB88-vdW": 0.62, "RPBE": 0.59}}, "reaction_energy_eV": {"covered": {"rev-vdW-DF2": -0.25, "r²SCAN+rVV10": -0.29, "optB88-vdW": -0.17, "RPBE": -0.07, "range": "0.22 eV, 113% of their mean size (0.12 eV without RPBE)", "signs": "agree"}, "clean": {"rev-vdW-DF2": -0.2, "r²SCAN+rVV10": -0.18, "optB88-vdW": -0.2, "RPBE": -0.15}}, "rise_of_the_top_from_the_clean_face_eV": {"rev-vdW-DF2": 0.58, "r²SCAN+rVV10": 0.61, "optB88-vdW": 0.53, "RPBE": 1.12, "range": "0.59 eV, 83% of their mean size (0.08 eV without RPBE)", "signs": "agree"}, "entrance": "PET-MAD pressed the molecule through the layer onto the slab and lifted it off in several ways, and DFT relaxed only the highest point of the lowest one or two, with the height of its centre held and springs that keep its bonds from stretching far, which can raise it. A point whose layer then moved by over 0.8 Å is passed over, so the easiest way in may be lower. It lay 4.8 Å from the slab, and at -0.46 eV against the free molecule in rev-vdW-DF2. So no clear barrier over the gas was seen, but the potential may hide one further in. The layer moved by up to 0.6 Å in that relaxation, so a point further in may lie higher.", "rates": {"about": "By transition-state theory, at kT/h over the highest in free energy of the top and the two sides, with no tunnelling, diffusion or count of equivalent paths. Where two fragments meet, a constant is per site, and is to be multiplied by both coverages. The adsorbate's atoms vibrate harmonically on a rigid slab, with imaginary modes and those under 50 cm⁻¹ raised to that, which understates the entropy of what is loosely bound. They leave out the layer's own vibrations and the entropy of its arrangements.", "°C": [200, 300, 400], "forward": {"rev-vdW-DF2_zero_point_change_to_the_top_eV": 0.0, "rev-vdW-DF2_prefactor_over_the_top_at_300_°C_per_s": "1.1e+12", "log10_rate_constant_per_s": {"rev-vdW-DF2": [4.6, 5.9, 6.8], "r²SCAN+rVV10": [4.5, 5.8, 6.7], "optB88-vdW": [3.7, 5.2, 6.2], "RPBE": [1.6, 3.4, 4.7], "range": [3.0, 2.5, 2.1], "range_without_RPBE": [0.9, 0.7, 0.6]}}, "backward": {"rev-vdW-DF2_zero_point_change_to_the_top_eV": 0.01, "rev-vdW-DF2_prefactor_over_the_top_at_300_°C_per_s": "3.3e+12", "log10_rate_constant_per_s": {"rev-vdW-DF2": [2.4, 4.2, 5.4], "r²SCAN+rVV10": [1.8, 3.7, 5.0], "optB88-vdW": [2.3, 4.1, 5.4], "RPBE": [1.3, 3.3, 4.7], "range": [1.1, 0.9, 0.7], "range_without_RPBE": [0.6, 0.5, 0.4]}}, "from_the_gas": {"about": "Of an ideal gas that is trapped at every collision, and then either leaves or takes this step, on 15 sites a nm². It assumes a free way to where the path begins, which may be a ready hole in the layer, so the real chance may be orders of magnitude lower.", "collisions_per_site_and_s_at_10_Pa": [11000.0, 9600.0, 8900.0], "log10_chance_per_collision_if_the_way_in_is_free": {"rev-vdW-DF2": [-0.9, -1.7, -2.3], "r²SCAN+rVV10": [-0.3, -1.1, -1.7], "optB88-vdW": [-0.5, -1.3, -1.9], "RPBE": [-14.3, -12.8, -11.8], "range": [14.0, 11.7, 10.1], "range_without_RPBE": [0.6, 0.6, 0.6]}}}, "in_rev-vdW-DF2": {"apart": {"AlH(CH3)2*": "Al to 1 Al and 1 Sc; H to 1 Sc", "AlH(CH3)*": "Al to 2 Al and 1 Sc; H to 1 Sc", "CH3*": "C to 1 Al and 1 Sc; H to 1 Sc"}, "along_the_path": {"before": {"eV_against_the_top_on_the_structures_mesh": -0.69, "parting_Al1–C2_Å": 1.99, "bonded": "Al to 1 Al and 1 Sc; H to 1 Sc"}, "top": {"eV_against_the_top_on_the_structures_mesh": 0.0, "parting_Al1–C2_Å": 2.58, "bonded": "Al to 2 Al and 1 Sc; C to 1 Al; H to 1 Sc"}, "after": {"eV_against_the_top_on_the_structures_mesh": -0.38, "parting_Al1–C2_Å": 3.3, "bonded": "Al to 2 Al and 1 Sc; C to 1 Al and 1 Sc; H to 1 Sc"}}, "at_the_top": {"bonds_to_the_slab_Å": {"Al1–Al(s)": [2.68, 3.08], "Al1–Sc(s)": [2.7], "C2–Al(s)": [2.12], "H10–Sc(s)": [1.98]}, "own_bonds_Å": {"Al1–C6": 1.97, "Al1–H10": 1.68}, "bader_charge_e": -1.0, "bader_charges_e": {"Al1": 1.22, "C2": -0.73, "C6": -0.71}, "work_function_eV": {"the_layer_alone": 4.02, "with_it": 4.0}, "wavenumbers_cm-1": "133i 84 123 137 187 196 222 252 263 358 479 590 616 637 641 655 1152 1171 1183 1385 1402 1403 1433 1469 2916 2929 2984 2998 3026 3033", "to_the_nearest_spectators_Å": ["H4–H(l) 1.96", "H5–H(l) 2.17", "Al1–H(l) 3.00"], "structure_Å": "Al1 0.00 0.00 0.94; C2 2.00 1.57 1.37; H3 2.08 0.51 1.69; H4 1.47 2.13 2.16; H5 3.05 1.90 1.40; C6 -0.53 -0.19 2.83; H7 -0.15 -1.16 3.19; H8 -0.07 0.59 3.47; H9 -1.61 -0.17 3.01; H10 1.20 -1.10 0.53; Sc(s) 1.06 -0.79 -1.42; Al(s) 1.65 2.05 -0.66; Al(s) -1.17 1.20 -1.15; H(l) 0.51 3.76 1.67; H(l) 4.91 3.01 1.42; H(l) -1.32 2.29 2.36"}}, "notes": ["Some of the clean face's values are from a cell of another width."], "doubts": ["Some of these results are doubtful; see the notes after them."], "notes_on_the_results": {"doubts": ["AlH(CH3)2*, with the layer, moves an atom of the slab by about 1.39 Å, so it doesn't simply lie on the face as that was cut.", "In rev-vdW-DF2 1 of 6 starts of AlH(CH3)2* on the clean face didn't stay as they were. The lowest of those became Al(CH3)2* + H*, 0.02 eV below the given state, which may be short-lived.", "AlH(CH3)*, with the layer, moves an atom of the slab by about 1.4 Å, so it doesn't simply lie on the face as that was cut.", "In rev-vdW-DF2 1 of 5 starts of AlH(CH3)* on the clean face didn't stay as they were. The lowest of those became Al(CH3)* + H*, 0.14 eV above the given state, which may be short-lived.", "CH3*, with the layer, moves an atom of the slab by about 1.33 Å, so it doesn't simply lie on the face as that was cut.", "The top, with the layer, moves an atom of the slab by about 1.31 Å, so it doesn't simply lie on the face as that was cut."]}, "run_times": ["a search for a fragment's layers with the learned potential PET-MAD (192 atoms): 4,096 s on 16 vCPUs (AMD EPYC).", "anneals by molecular dynamics, and relaxations with a learned potential, and not DFT (172 atoms): 144 s on one shared H100.", "relaxations with a learned potential, and not DFT (172 atoms): 4 s on one shared H100.", "rev-vdW-DF2 relaxation of a slab in our DFT code, 5 runs (172 atoms): 231 to 476 s each on 16 vCPUs (AMD EPYC, Intel Xeon).", "rev-vdW-DF2 single point on a slab in our DFT code, with a search for lower electronic states, 3 runs (172 to 182 atoms): 57 to 163 s each on 16 vCPUs (AMD EPYC, Intel Xeon).", "a search for a fragment's poses with the learned potential PET-MAD (122 atoms): 1,360 s on 16 vCPUs (AMD EPYC).", "a search for a step's saddles with the learned potential PET-MAD, 2 runs (122 to 182 atoms): 907 to 2,366 s each on 16 vCPUs (AMD EPYC, Intel Xeon).", "a search for a fragment's poses among spectators with the learned potential PET-MAD (182 atoms): 3,232 s on 16 vCPUs (Intel Xeon).", "rev-vdW-DF2 search for a saddle and its ends in our DFT code, with the learned potential PET-MAD choosing the steps (182 atoms): 1,334 s on 16 vCPUs (AMD EPYC).", "r²SCAN+rVV10 single point on a slab in our DFT code, with a search for lower electronic states, 2 runs (172 to 182 atoms): 101 to 240 s each on 16 vCPUs (AMD EPYC, Intel Xeon).", "optB88-vdW single point on a slab in our DFT code, with a search for lower electronic states, 2 runs (172 to 182 atoms): 57 to 58 s each on 16 vCPUs (AMD EPYC).", "RPBE single point on a slab in our DFT code, with a search for lower electronic states, 2 runs (172 to 182 atoms): 30 to 45 s each on 16 vCPUs (AMD EPYC).", "rev-vdW-DF2 force constants of an adsorbate by finite differences in our DFT code, 2 runs (182 atoms): 861 to 1,077 s each on 16 vCPUs (AMD EPYC)."]}